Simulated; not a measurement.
{"formula": "DyCoGa5", "space_group": "P4/mmm", "property": "optical response and colour of a metal", "method": {"name": "r²SCAN", "program": "our DFT code", "known_error": "In our tests on 21 metals, its reflectance near 633 nm missed the measured one by 4 percentage points in the median, but by 19 to 28 in copper, TiN and AuAl₂, and in an earlier test by 38 in VN."}, "notes": ["The spectrum is that of independent particles, without local fields or spin–orbit coupling. The free electrons' damping isn't calculated, but taken as 0.1 eV. The transitions between bands are smeared by 0.1 eV, and their lifetimes, which would smooth peaks and dips, are left out.", "A reflectance is a flat surface's at normal incidence, and the colour is that of its mirror reflection in daylight. They and ε are means over polarisations. The film is free-standing and has that mean ε, and the sunlight is AM1.5G. The sphere is far smaller than the wavelength, and a value for a range is a mean over photon energy. The dip is the lowest clear local minimum from 390 to 750 nm, and its place is only rough.", "The 4f electrons of Dy are held in the core, so every transition from or to them is missing.", "The lowest plasmon is taken as the first energy at which ε₁ rises through zero with an ε₂ under 2, or under 5 if that zero is sharp. The strongest peak of energy loss can lie far higher. Over 8 eV ε₁ often grazes zero, so the plasmon can be many eV wide, and another zero could have counted. Its energy hasn't been tested against measurement.", "The remaining notes are on the crystal's structure and ground state.", "Dy is calculated as trivalent, with its 4f electrons held in the core, so their moment and levels are left out. Its PAW file is pslibrary's, regenerated with an added f projector that was set by agreement with VASP."], "structure": {"cell": {"a": 4.177, "c": 6.746}, "sites": [["Dy", "1a", 0, 0, 0], ["Co", "1b", 0, 0, 0.5], ["Ga", "1c", 0.5, 0.5, 0], ["Ga", "4i", 0, 0.5, 0.3117]], "relaxed_in": "r²SCAN", "starting_structure": "a calculated one from the Materials Project"}, "values": {"unscreened_plasma_energy_of_free_electrons_eV": 4.81, "least_unscreened_plasma_energy_over_polarisations_eV": 3.64, "polarisation_of_plasmon_and_onset": "across c", "lowest_plasmon_eV": 14.95, "interband_onset_eV": null, "reflectance_percent": {"450 nm": 61, "550 nm": 53, "633 nm": 51, "650 nm": 52}, "permittivity_at_633_nm": {"ε1": 8.2, "ε2": 23}, "dip_in_reflectance": {"wavelength_nm": 620, "reflectance_percent": 51}, "interband_ε2": {"0.5 eV": 35, "0.75 eV": 33, "1 eV": 28, "1.25 eV": 25, "1.5 eV": 23, "2 eV": 23, "3 eV": 23, "5 eV": 8.1}, "colour_CIELAB": {"L*": 78, "a*": 0, "b*": -7, "C*": 7}, "sunlight_absorbed_by_an_opaque_piece_percent": 42, "daylight_through_a_10_nm_film_percent": 16, "width_of_hyperbolic_range_eV": 0.0, "absorption_of_a_small_sphere_in_water_um2_per_um3": {"400 to 700 nm": 9.3, "700 to 1350 nm": 5.2}, "mean_interband_ε2_from_800_to_2500_nm": 28}, "ground_state": {"method": "r²SCAN", "program": "our DFT code", "energy_above_hull_meV_per_atom": 0, "magnetic_order_without_4f_moments": "none"}, "notes_on_the_results": {"notes": ["The free electrons' plasma energy is 4.81 eV (5.3 across c and 3.6 along c). The plasmon is given for light polarised across c, where the crystal conducts best. That polarisation's ε₁ first rises through zero at 1.45 eV, but with an ε₂ of 21 that is too damped to count as a plasmon. The lowest zero that is sharp, or has little loss, is the plasmon at 14.95 eV.", "Up to 8 eV, the mean ε₂ of the transitions between bands has a local peak of 33 at 2.5 eV. For light polarised across c, the ε₂ of the transitions between bands is already over 1 at 0.3 eV, the lowest energy that is looked at, so no onset is given. A clear window, in which it stays under 1 just above the plasmon, is looked for only where the plasmon lies under 5 eV.", "At 633 nm, depending on the polarisation, it reflects 48% across c and 58% along c, a contrast of 10 points.", "The absorption of a small sphere of it in water has no strong, clear peak between 0.5 and 5 eV, but rises to 66 μm² per μm³ by 5 eV. The sphere's plasmon needs ε₁ near −3.5 and a small ε₂.", "From 0.64 eV to 1.44 eV, ε₁ is negative for one polarisation and positive for another, and that is the widest of several such stretches. But to count as hyperbolic it has to be larger in size than ε₂ in both, and no such range is 0.05 eV wide. Within that stretch it comes nearest at 1.02 eV, where ε is −11 + 29i across c and 12 + 33i along c."]}, "run_times": {"this_property": ["Our DFT code, r²SCAN single point with independent-particle optics (7 atoms, 512 k-points, 46 empty bands): 4.0 min on 4 vCPUs (AMD EPYC)."]}}